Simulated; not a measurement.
{"formula": "HgCdS2", "space_group": "R3m", "property": "large polarons", "method": {"name": "r²SCAN+rVV10, by Fröhlich's model and Feynman's solution of it, from the band masses, the Born charges and the vibrations at Γ, with the response to a field in r²SCAN", "program": "dft", "known_error": "In our tests on six simple semiconductors and halides, the electrons' coupling lay within 20% of the value that follows from measurements in five (listed by Devreese, arXiv:cond-mat/0004497) and was half of it in CuCl (whose measured phonon we took from memory), and holes, edges of d or f bands and compounds of Pb, Bi or Po weren't tested."}, "notes": ["Spin–orbit coupling is left out. Where an edge is made of the levels of Hg, other than s levels, it can change that carrier's mass severalfold, and the other values change with the mass.", "Masses are in electron masses, at the polar phonons' energy from each band edge, and α is the Fröhlich coupling. The model leaves out short-range forces, which can trap a carrier whatever its α."], "caution": "Some of these results are doubtful; see the notes after them.", "values": {"electron_frohlich_coupling": null, "electron_polaron_binding_meV": null, "electron_polaron_mass_m_e": null, "hole_frohlich_coupling": null, "hole_polaron_binding_meV": null, "hole_polaron_mass_m_e": null, "mean_longitudinal_polar_phonon_meV": null}, "structure": {"cell": {"a": 4.156, "c": 20.303}, "sites": [["Hg", "3a", 0, 0, 0], ["Cd", "3a", 0, 0, 0.4991], ["S", "3a", 0, 0, 0.1258], ["S", "3a", 0, 0, 0.624]], "relaxed_in": "r²SCAN+rVV10", "starting_structure": "a calculated one from the Alexandria database"}, "ground_state": {"method": "r²SCAN+rVV10", "program": "dft", "energy_above_hull_meV_per_atom": 25, "magnetic_order": "none"}, "notes_on_the_results": {"notes": ["A polar vibration is so soft that the coupling depends on small errors in the forces. The lowest polar one lies at 26 cm⁻¹, and its kinetic energy is 49% Cd, 37% Hg and 14% S. Adding (2.5 meV)² to the square of each vibration's energy changes the coupling by more than our limit of 8%.", "ε∞ is 7.61 and ε₀ is 14.6, and 1/ε∞ − 1/ε₀, as a mean over directions, is 0.0629. The longitudinal polar modes that screen most lie between 25 and 34 meV. Of all this, only ε∞ counts as a value.", "Electrons, at Γ: the conductivity mass is 0.065, and α uses ⟨√m⟩² = 0.065. Summed over the polar modes, α is 0.39, and with a mean phonon of 26 meV the length √(ħ/2mω) is 47.6 Å. The polaron is bound by 10.1 meV, and its mass is 0.069. None of these numbers for the electrons counts as a value, since they rest on that soft vibration.", "Holes, at Γ: the conductivity mass is 0.57, and α uses ⟨√m⟩² = 0.54, over 2 bands. Summed over the polar modes, α is 1.10, and with a mean phonon of 26 meV the length √(ħ/2mω) is 16.4 Å. The polaron is bound by 29.4 meV, and its mass is 0.74. With the band's anisotropy, the coupling is taken to add to the polaron's mass as α = 1.40 would in a round band. By direction and band, the masses run from about 0.073 to 2.8 or more, so one mass stands for them only roughly. None of these numbers for the holes counts as a value, since they rest on that soft vibration.", "With so narrow a calculated gap, ε∞ and a light band's mass can be far off, and the polarons' values with them.", "The remaining notes are on the crystal's structure and ground state.", "In r²SCAN+rVV10, a gap as narrow as this crystal's is often half the real one, or less."]}, "run_times": {"this_property": ["r²SCAN+rVV10 finite-difference Γ-point phonons with their ground state (4 atoms, 392 k-points): 17 s on 16 vCPUs (Intel Xeon).", "r²SCAN DFPT permittivity and Born charges with their ground state (4 atoms, 392 k-points, further k-points of its own for the field's response): 17 s on 16 vCPUs (Intel Xeon).", "r²SCAN+rVV10 single point with band energies (4 atoms, 256 k-points, bands at 56 k-points): 33 s on 4 vCPUs (Intel Xeon).", "Together these used 11 vCPU-minutes."]}}